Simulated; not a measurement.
{"formula": "V6PtSi", "space_group": "Pm-3", "property": "electric field gradients and quadrupole couplings", "method": {"name": "r²SCAN", "program": "dft", "known_error": "In our tests on 74 crystals, 83 quadrupole couplings of various elements lay typically 10% from the measured ones, and within 25% four times in five, though small ones can be far off."}, "notes": ["The gradients are for atoms at rest. Vzz is the tensor's principal value of largest size. A coupling is the size of eQVzz/h, for the isotope's tabulated quadrupole moment Q (Stone, IAEA, INDC(NDS)-0833, 2021).", "Spin–orbit coupling is left out, which can move the gradients at and beside Pt. In our tests it moved some heavy elements' by next to nothing, and Bi's in Bi₂Se₃ by over half."], "structure": {"cell": {"a": 4.734}, "sites": [["V", "6f", 0.2534, 0, 0.5], ["Pt", "1a", 0, 0, 0], ["Si", "1b", 0.5, 0.5, 0.5]], "relaxed_in": "r²SCAN", "starting_structure": "a calculated one, made by putting other elements into a structure from the Materials Project or the Crystallography Open Database and relaxing it with the learned potential PET-OMat"}, "values": {"sites": {"V": {"Vzz_1e21_V_per_m2": -1.62, "asymmetry": 0.71, "Vzz_axis": "along ⟨100⟩", "isotope": "51V", "quadrupole_coupling_size_MHz": 2.04, "highest_NQR_line_MHz": 0.414}, "Pt": {"Vzz_1e21_V_per_m2": 0.0}, "Si": {"Vzz_1e21_V_per_m2": 0.0}}}, "ground_state": {"method": "r²SCAN", "program": "dft", "energy_above_hull_meV_per_atom": 18, "magnetic_order": "none"}, "notes_on_the_results": {"notes": ["By Löwdin's projections, V's d orbitals hold 4.03 electrons, and dxy + dx²−y² − (dxz + dyz)/2 − dz² is +0.17, with z along the axis of Vzz. These counts move charge from anions to cations, so they compare only between sites with like neighbours, and to about 0.03 electron. A positive imbalance makes Vzz more positive, but uneven p orbitals, which aren't counted, often outweigh it."]}, "run_times": {"this_property": ["r²SCAN single point with electric field gradients (8 atoms, 3,456 k-points): 6 s on 16 vCPUs (AMD EPYC).", "r²SCAN single point with electric field gradients (8 atoms, 2,000 k-points): 16 s on 4 vCPUs (AMD EPYC).", "r²SCAN single point (8 atoms, 864 k-points): 12 s on 4 vCPUs (AMD EPYC).", "Together these used 3.5 vCPU-minutes."]}}